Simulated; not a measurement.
{"fragment": "CHOH", "formula": "CH2O", "covered_by": "Me-amd*, 5 in the cell, or 3.1 a nm²", "abbreviations": {"Me-amd": "N,N'-dimethylacetamidinate, C4H9N2"}, "face": "Ru(0001)", "about": "Part of a network of reactions for the thermal atomic layer deposition of Ru on itself. The slab was cut from the crystal at rev-vdW-DF2's lattice (a = 2.711, c = 4.276 Å), and is 6.4 Å thick, with its lowest 50% of atoms held. In rev-vdW-DF2's tests of this slab with Cl, CO and an adatom, a finer k-mesh than the energies' moved an energy of adsorption by up to 0.01 eV (0.5%), a wider cell (where the site was the same) by 0.01 eV (0.6%), and more held layers by 0.07 eV (3.3%), where the percentages are of those energies' mean size.", "method": "Plane-wave PAW DFT in our DFT code. rev-vdW-DF2 made the structures and vibrations, from starts that learned potentials proposed, and r²SCAN+rVV10, optB88-vdW and RPBE are single points on those structures. optB88-vdW is close kin to rev-vdW-DF2, so their agreement shows little. RPBE has no dispersion, so it binds large fragments too weakly, to the slab and to each other. A star marks what is adsorbed. Energies are electronic, with no zero-point energy unless they say so. PET-MAD ran with D3 dispersion. The slab is Ru100, with its lowest 50 atoms held, in a cell of 1.59 nm² by 25 Å, with a dipole correction. Its k-mesh is 2×2 shifted for structures and 3×3 shifted for energies, which are extrapolated from a Gaussian smearing of 0.2 eV. Each energy had a search for lower electronic states. rev-vdW-DF2's also tested for a magnet, and the other methods have spin only where it found one. In a bond or a structure the slab's atoms are marked (s) and the layer's (l), and z is from the slab's highest atom under the layer alone. Atoms count as bonded within 1.22 times the sum of their covalent radii plus 0.1 Å, and hollows of different stacking aren't told apart. Wavenumbers are with the slab held still, so by the reduced mass the stretch of a bond to one of its atoms is too low, by up to about half where that atom is much the lighter. The layer is held still too, so the stretch of a heavy atom's bond to one of its light atoms can be several times too low. The layer's copies are spectators, and whatever the equation names is added to them. Every structure has that same count, which stay whole on the slab but are arranged anew, and its energy is taken against the layer alone, as its own search arranged it, which needn't be the lowest way. What is added can squeeze the spectators into the rest of a small cell, which can cost more than on a wide face at this coverage. Only a metal atom that is added, bare or in a complex, may bond to spectators, and not if one of its ligands is their like. Any other bond to one counts as another species, and so as another step. Whether such a layer would form, or last at a process's temperature, isn't tested here.", "the_layer_alone_in_rev-vdW-DF2": {"copies_by_their_bonds": {"N to 1 Ru (×2)": 3, "N to 1 Ru; N to 2 Ru": 2}}, "known_errors": ["Against 9 binding energies of H, O and small molecules on Ru, Rh and Ir, derived from measurements, the mean absolute error was 0.33 eV (29% of the mean size) in rev-vdW-DF2, 0.49 (43%) in r²SCAN+rVV10, 0.33 (29%) in optB88-vdW and 0.29 (25%) in RPBE. In rev-vdW-DF2, all of them were too strong. RPBE's error is mostly that of NH₃ and two alkanes, which it binds too weakly or not at all. In rev-vdW-DF2, 7 differences between them of over 0.2 eV (0.61 on average) were 25% off, and 100% had the right sign. So rev-vdW-DF2 missed our pass mark (0.2 eV and 25%, with differences under 50% off and 85% right in sign). Trends between faces are barely tested. No measured case had a halogen, a precursor or a large ligand, or was on Mo or a compound.", "That check is of clean faces. Among spectators only two values were checked, water's binding among O on Ru and CO's barrier to burning among O on Rh (with 0.44 of a layer, against the measured 0.5), and the mean absolute error was 0.18 eV (20% of the mean size) in rev-vdW-DF2, 0.33 (37%) in r²SCAN+rVV10, 0.18 (21%) in optB88-vdW and 0.27 (30%) in RPBE. These are too few for a pass.", "A lower arrangement may exist. A fragment that is no step's reactant has seldom had such a start.", "Of 161 random states and tops on covered faces, a search twice as long from another seed found one lower by over 0.1 eV for 29 (18%), by 1.12 eV at most, and only a higher one for 25. It found one for 1 of the 2 that had none.", "In 14 random cases with no spin in the narrower cells, VASP's r²SCAN+rVV10 gave the saddles' heights over their two ends within 0.008 eV of this program's on average (1.0% of their mean size), and 0.04 eV at worst."], "search": "The learned potential PET-MAD relaxed 73 starts, and then 32 changes to the lowest. Some were set aside, as it broke up (3 starts); it bonded to a spectator (2 starts). Another learned potential relaxed the lowest again. DFT relaxed 4 of the proposed structures.", "reaction": "CH4(g) + H2O(g) → CHOH* + 2 H2(g)", "its_energy_eV": {"covered": {"rev-vdW-DF2": 1.44, "r²SCAN+rVV10": 1.45, "optB88-vdW": 1.47, "RPBE": 2.81, "range": "1.37 eV, 76% of their mean size (0.03 eV without RPBE)", "signs": "agree"}, "clean": {"rev-vdW-DF2": 1.15, "r²SCAN+rVV10": 1.19, "optB88-vdW": 1.17, "RPBE": 1.98}}, "rise_from_the_clean_face_eV": {"rev-vdW-DF2": 0.3, "r²SCAN+rVV10": 0.26, "optB88-vdW": 0.3, "RPBE": 0.83, "range": "0.57 eV, 135% of their mean size (0.04 eV without RPBE)", "signs": "agree"}, "in_rev-vdW-DF2": {"bonded": "C to 2 Ru; O to 1 Ru", "bonded_on_the_clean_face": "C to 2 Ru; O to 1 Ru", "bonds_to_the_slab_Å": {"C1–Ru(s)": [2.03, 2.08], "O3–Ru(s)": [2.25]}, "own_bonds_Å": {"C1–H2": 1.11, "C1–O3": 1.45, "O3–H4": 1.02}, "bader_charge_e": -0.46, "bader_charges_e": {"C1": 0.05, "H2": -0.02, "O3": -1.07, "H4": 0.57}, "work_function_eV": {"the_layer_alone": 2.63, "with_it": 2.6}, "wavenumbers_cm-1": "206 328 333 464 559 732 839 883 1194 1293 2743 2831", "to_the_nearest_spectators_Å": ["H4–N(l) 1.60", "H2–H(l) 1.99", "O3–H(l) 2.19"], "structure_Å": "C1 0.00 0.00 1.51; H2 -0.08 -0.67 2.39; O3 -0.03 1.36 2.01; H4 0.94 1.67 2.08; Ru(s) -1.50 -0.22 0.09; Ru(s) 1.24 -0.22 -0.08; Ru(s) -0.13 2.18 -0.09; N(l) 2.43 2.24 2.14; H(l) 1.40 -1.90 2.90; H(l) -1.09 2.84 3.23"}, "notes": ["Some of the clean face's values are from a cell of another width."], "doubts": ["Some of these results are doubtful; see the notes after them."], "notes_on_the_results": {"doubts": ["In rev-vdW-DF2 2 of 4 starts of CHOH* didn't stay as they were. The lowest of those became COH* + H*, 0.78 eV below the given state, which may be short-lived.", "In rev-vdW-DF2 1 of 4 starts of CHOH* on the clean face didn't stay as they were. The lowest of those became COH* + H*, 0.90 eV below the given state, which may be short-lived."]}, "run_times": ["a search for a fragment's layers with the learned potential PET-MAD (220 atoms): 5,787 s on 16 vCPUs (AMD EPYC).", "anneals by molecular dynamics, and relaxations with a learned potential, and not DFT (175 atoms): 136 s on one shared H100.", "relaxations with a learned potential, and not DFT, 2 runs (175 to 179 atoms): 2 to 3 s each on one shared H100.", "rev-vdW-DF2 relaxation of a slab in our DFT code, 8 runs (175 to 179 atoms): 212 to 1,976 s each on 16 vCPUs (AMD EPYC, Intel Xeon).", "rev-vdW-DF2 single point on a slab in our DFT code, with a search for lower electronic states, 3 runs (175 to 179 atoms): 58 to 1,242 s each on 16 vCPUs (AMD EPYC, Intel Xeon).", "a search for a fragment's poses with the learned potential PET-MAD (104 atoms): 357 s on 16 vCPUs (Intel Xeon).", "a search for a fragment's poses among spectators with the learned potential PET-MAD (179 atoms): 1,067 s on 16 vCPUs (AMD EPYC).", "r²SCAN+rVV10 single point on a slab in our DFT code, with a search for lower electronic states, 2 runs (175 to 179 atoms): 311 to 366 s each on 16 vCPUs (AMD EPYC).", "optB88-vdW single point on a slab in our DFT code, with a search for lower electronic states, 2 runs (175 to 179 atoms): 117 to 363 s each on 16 vCPUs (AMD EPYC, Intel Xeon).", "RPBE single point on a slab in our DFT code, with a search for lower electronic states, 2 runs (175 to 179 atoms): 86 to 272 s each on 16 vCPUs (AMD EPYC, Intel Xeon).", "rev-vdW-DF2 force constants of an adsorbate by finite differences in our DFT code (179 atoms): 2,388 s on 16 vCPUs (Intel Xeon)."]}